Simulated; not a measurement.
{"series": "XPS lines: interstitial C in a stack of SiO₂ on 4H-SiC(11-20), by its depth at interface 1, 4H-SiC(11-20) under SiO₂", "what_changes": "its depth. The atom with the hole differs too, as each member says", "about": "These values are gathered from the members' own records, and the series may have further members that aren't given here. A pair of members is compared in the methods that have both. The methods disagree on it if two put it in opposite orders, each by more than any stated margin, and it's otherwise too close to tell if one is within that margin. Signs are counted likewise. A percentage is null where the mean size is within the margin. Agreement between methods doesn't show that they're right.", "quantities": [{"quantity": "the change that the defect makes in an atom's Si 2p binding energy, in eV, with the defect in charge +2", "methods_and_checks": ["XPS binding energies by ΔSCF in VASP 6.6.1, with plane waves to 420 eV and PAW potentials, in the screened hybrid HSE06, the meta-GGA r²SCAN and the GGA PBEsol, each self-consistent. A binding energy is the total energy with one core electron taken from one atom, less the ground state's, with the atoms held. The valence electrons relax about the hole. The hole is spherical and has no spin, and the other core electrons are frozen, so there are no multiplets, spin–orbit splittings, satellites or widths. The structures were relaxed beforehand in our DFT code's HSE06. The runs have the one k-point (¼, ¼, ¼). The electron leaves the cell, and the hole's periodic images are removed by this study's own solution of Komsa and Pasquarello's model, with the layers' calculated optical permittivities. That leaves a lone hole at its nearest interface, with the thick layer on each side going on for ever, and with any layer of under 8.5 Å between them as it is. No layer has free carriers. The defect has the lowest form that a search found near its site, from starts that were built by rule or proposed by learned potentials. It's named as it was built, and its bonds show what it became. Only a few of the added and near atoms have a hole. Most near ones were picked for a bond to an added atom or for the largest change of their potential in our DFT code, so they aren't typical. Each charge has the spin that a search for lower electronic states found in our DFT code, and keeps it with the hole. Of the charges that stayed at the defect, those given are up to three that HSE06 has lowest as the Fermi level crosses the gap of 4H-SiC, with the one at its top, and the neutral one of a bare O vacancy. None under −4 was tried, and those over +4 only for some impurities and added protons. The defect's own images are removed by that model too, with static permittivities, and its cell is lined up with the clean stack at the far atoms. Each binding energy is calculated as a difference from the same line in a gas, and put on an absolute scale by the measured Si 2p at 107.3 eV in SiH₄ (as given in Ozaki, arXiv:1607.05544, 2016). A shift uses no measured value. The valence edge of 4H-SiC is its bulk's, at the layer's middle in the clean stack, in each functional's own bands, and a crystal's includes spin–orbit coupling. Its distance from this cell's last filled level is our DFT code's, with r²SCAN's for PBEsol. A measurement from the Fermi level is higher by that level's height over the edge. Against measurements, this study's HSE06 values (r²SCAN's at metals) were off on average by 0.32 eV (28.4%) in 55 shifts of atoms at interfaces or defects (with the right sign in 50 of the 51 of 0.3 eV or more), 0.33 eV (12.1%) in 16 shifts between layers (with the right sign in 16 of the 16 of 0.3 eV or more) and 0.42 eV (42% of a typical shift of 1 eV) in 38 lines counted from another element's or from a metal's Fermi level. Our marks are 25% with nine right signs in ten for each of the first two groups, and 0.5 eV for the third. By those, the first misses. Without GeO₂'s values, whose miss led us to change Ge's PAW file, the first group was 0.29 eV (26.6%) off, and the first misses. 49 more measured values have no calculated one. A measured peak's assignment to a bonding is itself often inferred, and some were measured on another shell, as Ga's and Ge's 3d. Of the shifts in the first two groups, Si's 36 were 0.20 eV (10.8%) off. As a test of the frozen core, HSE06's shifts between gas molecules were set against all-electron ΔSCF in PySCF: Si 2p was, on average over 5 shifts, 0.26 eV (12%) too large. Each value is one atom's, in one small model, and atoms of one bonding differ by a few tenths of an eV in a glass. The core is frozen but for the hole."], "members": [{"member": "interstitial C, 7.3 Å into the 4H-SiC from interface 1: Si103, 2.7 Å from the defect's centre, with bonds to four C", "HSE06": 1.3, "r²SCAN": 1.2, "PBEsol": 1.06}, {"member": "interstitial C, 0.7 Å into the amorphous SiO₂ from interface 1: Si181, 3.3 Å from the defect's centre, with bonds to three O and one C", "note": "With the defect in charge +2, O206 lies 1.4 Å from its own site in the clean stack.", "HSE06": 1.87, "r²SCAN": 1.83, "PBEsol": 1.69}, {"member": "interstitial C, 3.9 Å into the amorphous SiO₂ from interface 1: Si188, 3.8 Å from the defect's centre, with bonds to four O", "note": "With the defect in charge +2, 9 bonds beyond the defect's own atoms have formed or broken, so the changes include a rearrangement of the stack.", "HSE06": 0.5, "r²SCAN": 0.5, "PBEsol": 0.5}], "agreement": {"margin": 0.1, "all methods": {"on_each_member's_sign": {"agree": 3, "disagree": 0}, "on_each_pair's_order": {"agree": 3, "disagree": 0}}, "r²SCAN against HSE06": {"on_each_member's_sign": {"agree": 3, "disagree": 0}, "on_each_pair's_order": {"agree": 3, "disagree": 0}, "mean_difference": -0.0467, "mean_absolute_difference_as_percent_of_the_mean_size": 3.8, "mean_absolute_difference_in_changes_between_members_as_percent_of_their_mean_size": 7.3}, "PBEsol against HSE06": {"on_each_member's_sign": {"agree": 3, "disagree": 0}, "on_each_pair's_order": {"agree": 3, "disagree": 0}, "mean_difference": -0.14, "mean_absolute_difference_as_percent_of_the_mean_size": 11.4, "mean_absolute_difference_in_changes_between_members_as_percent_of_their_mean_size": 17.5}}}, {"quantity": "the added atom's C 1s binding energy from the valence edge of 4H-SiC, in eV, with the defect in charge 0", "methods_and_checks": ["XPS binding energies by ΔSCF in VASP 6.6.1, with plane waves to 420 eV and PAW potentials, in the screened hybrid HSE06, the meta-GGA r²SCAN and the GGA PBEsol, each self-consistent. A binding energy is the total energy with one core electron taken from one atom, less the ground state's, with the atoms held. The valence electrons relax about the hole. The hole is spherical and has no spin, and the other core electrons are frozen, so there are no multiplets, spin–orbit splittings, satellites or widths. The structures were relaxed beforehand in our DFT code's HSE06. The runs have the one k-point (¼, ¼, ¼). The electron leaves the cell, and the hole's periodic images are removed by this study's own solution of Komsa and Pasquarello's model, with the layers' calculated optical permittivities. That leaves a lone hole at its nearest interface, with the thick layer on each side going on for ever, and with any layer of under 8.5 Å between them as it is. No layer has free carriers. The defect has the lowest form that a search found near its site, from starts that were built by rule or proposed by learned potentials. It's named as it was built, and its bonds show what it became. Only a few of the added and near atoms have a hole. Most near ones were picked for a bond to an added atom or for the largest change of their potential in our DFT code, so they aren't typical. Each charge has the spin that a search for lower electronic states found in our DFT code, and keeps it with the hole. Of the charges that stayed at the defect, those given are up to three that HSE06 has lowest as the Fermi level crosses the gap of 4H-SiC, with the one at its top, and the neutral one of a bare O vacancy. None under −4 was tried, and those over +4 only for some impurities and added protons. The defect's own images are removed by that model too, with static permittivities, and its cell is lined up with the clean stack at the far atoms. Each binding energy is calculated as a difference from the same line in a gas, and put on an absolute scale by the measured C 1s at 290.91 eV in CH₄ (as given in Huang, J. Chem. Theory Comput., 20, 7990, 2024). A shift uses no measured value. The valence edge of 4H-SiC is its bulk's, at the layer's middle in the clean stack, in each functional's own bands, and a crystal's includes spin–orbit coupling. Its distance from this cell's last filled level is our DFT code's, with r²SCAN's for PBEsol. A measurement from the Fermi level is higher by that level's height over the edge. Against measurements, this study's HSE06 values (r²SCAN's at metals) were off on average by 0.32 eV (28.4%) in 55 shifts of atoms at interfaces or defects (with the right sign in 50 of the 51 of 0.3 eV or more), 0.33 eV (12.1%) in 16 shifts between layers (with the right sign in 16 of the 16 of 0.3 eV or more) and 0.42 eV (42% of a typical shift of 1 eV) in 38 lines counted from another element's or from a metal's Fermi level. Our marks are 25% with nine right signs in ten for each of the first two groups, and 0.5 eV for the third. By those, the first misses. Without GeO₂'s values, whose miss led us to change Ge's PAW file, the first group was 0.29 eV (26.6%) off, and the first misses. 49 more measured values have no calculated one. A measured peak's assignment to a bonding is itself often inferred, and some were measured on another shell, as Ga's and Ge's 3d. As a test of the frozen core, HSE06's shifts between gas molecules were set against all-electron ΔSCF in PySCF: C 1s was, on average over 6 shifts, 0.09 eV (2%) off, mostly too large. Each value is one atom's, in one small model, and atoms of one bonding differ by a few tenths of an eV in a glass. The core is frozen but for the hole."], "members": [{"member": "interstitial C, 6.4 Å into the 4H-SiC from interface 1: C248, added, with bonds to two Si and one C", "HSE06": 281.15, "r²SCAN": 281.45}, {"member": "interstitial C, 0.8 Å into the amorphous SiO₂ from interface 1: C248, added, with bonds to one C, one O and one Si", "note": "With the defect in charge 0, O206 lies 1.4 Å from its own site in the clean stack.", "HSE06": 284.77, "r²SCAN": 284.98}], "agreement": {"margin": 0.1, "r²SCAN against HSE06": {"on_each_member's_sign": {"agree": 2, "disagree": 0}, "on_each_pair's_order": {"agree": 1, "disagree": 0}, "mean_difference": 0.255, "mean_absolute_difference_as_percent_of_the_mean_size": 0.1, "mean_absolute_difference_in_changes_between_members_as_percent_of_their_mean_size": 2.5}}}, {"quantity": "the change that the defect makes in an atom's Si 2p binding energy, in eV, with the defect in charge 0", "methods_and_checks": ["XPS binding energies by ΔSCF in VASP 6.6.1, with plane waves to 420 eV and PAW potentials, in the screened hybrid HSE06, the meta-GGA r²SCAN and the GGA PBEsol, each self-consistent. A binding energy is the total energy with one core electron taken from one atom, less the ground state's, with the atoms held. The valence electrons relax about the hole. The hole is spherical and has no spin, and the other core electrons are frozen, so there are no multiplets, spin–orbit splittings, satellites or widths. The structures were relaxed beforehand in our DFT code's HSE06. The runs have the one k-point (¼, ¼, ¼). The electron leaves the cell, and the hole's periodic images are removed by this study's own solution of Komsa and Pasquarello's model, with the layers' calculated optical permittivities. That leaves a lone hole at its nearest interface, with the thick layer on each side going on for ever, and with any layer of under 8.5 Å between them as it is. No layer has free carriers. The defect has the lowest form that a search found near its site, from starts that were built by rule or proposed by learned potentials. It's named as it was built, and its bonds show what it became. Only a few of the added and near atoms have a hole. Most near ones were picked for a bond to an added atom or for the largest change of their potential in our DFT code, so they aren't typical. Each charge has the spin that a search for lower electronic states found in our DFT code, and keeps it with the hole. Of the charges that stayed at the defect, those given are up to three that HSE06 has lowest as the Fermi level crosses the gap of 4H-SiC, with the one at its top, and the neutral one of a bare O vacancy. None under −4 was tried, and those over +4 only for some impurities and added protons. The defect's own images are removed by that model too, with static permittivities, and its cell is lined up with the clean stack at the far atoms. Each binding energy is calculated as a difference from the same line in a gas, and put on an absolute scale by the measured Si 2p at 107.3 eV in SiH₄ (as given in Ozaki, arXiv:1607.05544, 2016). A shift uses no measured value. The valence edge of 4H-SiC is its bulk's, at the layer's middle in the clean stack, in each functional's own bands, and a crystal's includes spin–orbit coupling. Its distance from this cell's last filled level is our DFT code's, with r²SCAN's for PBEsol. A measurement from the Fermi level is higher by that level's height over the edge. Against measurements, this study's HSE06 values (r²SCAN's at metals) were off on average by 0.32 eV (28.4%) in 55 shifts of atoms at interfaces or defects (with the right sign in 50 of the 51 of 0.3 eV or more), 0.33 eV (12.1%) in 16 shifts between layers (with the right sign in 16 of the 16 of 0.3 eV or more) and 0.42 eV (42% of a typical shift of 1 eV) in 38 lines counted from another element's or from a metal's Fermi level. Our marks are 25% with nine right signs in ten for each of the first two groups, and 0.5 eV for the third. By those, the first misses. Without GeO₂'s values, whose miss led us to change Ge's PAW file, the first group was 0.29 eV (26.6%) off, and the first misses. 49 more measured values have no calculated one. A measured peak's assignment to a bonding is itself often inferred, and some were measured on another shell, as Ga's and Ge's 3d. Of the shifts in the first two groups, Si's 36 were 0.20 eV (10.8%) off. As a test of the frozen core, HSE06's shifts between gas molecules were set against all-electron ΔSCF in PySCF: Si 2p was, on average over 5 shifts, 0.26 eV (12%) too large. Each value is one atom's, in one small model, and atoms of one bonding differ by a few tenths of an eV in a glass. The core is frozen but for the hole."], "members": [{"member": "interstitial C, 6.4 Å into the 4H-SiC from interface 1: Si103, bonded to the added C, with bonds to four C", "HSE06": -0.36, "r²SCAN": -0.37, "PBEsol": -0.35}, {"member": "interstitial C, 0.8 Å into the amorphous SiO₂ from interface 1: Si181, bonded to the added C, with bonds to two C and two O", "note": "With the defect in charge 0, O206 lies 1.4 Å from its own site in the clean stack.", "HSE06": -0.48, "r²SCAN": -0.52, "PBEsol": -0.5}, {"member": "interstitial C, 4.7 Å into the amorphous SiO₂ from interface 1: Si188, 3.6 Å from the defect's centre, with bonds to four O", "HSE06": 0.05, "r²SCAN": 0.06, "PBEsol": 0.05}], "agreement": {"margin": 0.1, "all methods": {"on_each_member's_sign": {"agree": 2, "disagree": 0, "too_close_to_tell": 1}, "on_each_pair's_order": {"agree": 3, "disagree": 0}}, "r²SCAN against HSE06": {"on_each_member's_sign": {"agree": 2, "disagree": 0, "too_close_to_tell": 1}, "on_each_pair's_order": {"agree": 3, "disagree": 0}, "mean_difference": -0.0133, "mean_absolute_difference_as_percent_of_the_mean_size": 6.7, "mean_absolute_difference_in_changes_between_members_as_percent_of_their_mean_size": 9.4}, "PBEsol against HSE06": {"on_each_member's_sign": {"agree": 2, "disagree": 0, "too_close_to_tell": 1}, "on_each_pair's_order": {"agree": 3, "disagree": 0}, "mean_difference": -0.00333, "mean_absolute_difference_as_percent_of_the_mean_size": 3.4, "mean_absolute_difference_in_changes_between_members_as_percent_of_their_mean_size": 5.7}}}, {"quantity": "the change that the defect makes in an atom's O 1s binding energy, in eV, with the defect in charge 0", "methods_and_checks": ["XPS binding energies by ΔSCF in VASP 6.6.1, with plane waves to 420 eV and PAW potentials, in the screened hybrid HSE06, the meta-GGA r²SCAN and the GGA PBEsol, each self-consistent. A binding energy is the total energy with one core electron taken from one atom, less the ground state's, with the atoms held. The valence electrons relax about the hole. The hole is spherical and has no spin, and the other core electrons are frozen, so there are no multiplets, spin–orbit splittings, satellites or widths. The structures were relaxed beforehand in our DFT code's HSE06. The runs have the one k-point (¼, ¼, ¼). The electron leaves the cell, and the hole's periodic images are removed by this study's own solution of Komsa and Pasquarello's model, with the layers' calculated optical permittivities. That leaves a lone hole at its nearest interface, with the thick layer on each side going on for ever, and with any layer of under 8.5 Å between them as it is. No layer has free carriers. The defect has the lowest form that a search found near its site, from starts that were built by rule or proposed by learned potentials. It's named as it was built, and its bonds show what it became. Only a few of the added and near atoms have a hole. Most near ones were picked for a bond to an added atom or for the largest change of their potential in our DFT code, so they aren't typical. Each charge has the spin that a search for lower electronic states found in our DFT code, and keeps it with the hole. Of the charges that stayed at the defect, those given are up to three that HSE06 has lowest as the Fermi level crosses the gap of 4H-SiC, with the one at its top, and the neutral one of a bare O vacancy. None under −4 was tried, and those over +4 only for some impurities and added protons. The defect's own images are removed by that model too, with static permittivities, and its cell is lined up with the clean stack at the far atoms. Each binding energy is calculated as a difference from the same line in a gas, and put on an absolute scale by the measured O 1s at 539.9 eV in H₂O (as given in Huang, J. Chem. Theory Comput., 20, 7990, 2024). A shift uses no measured value. The valence edge of 4H-SiC is its bulk's, at the layer's middle in the clean stack, in each functional's own bands, and a crystal's includes spin–orbit coupling. Its distance from this cell's last filled level is our DFT code's, with r²SCAN's for PBEsol. A measurement from the Fermi level is higher by that level's height over the edge. Against measurements, this study's HSE06 values (r²SCAN's at metals) were off on average by 0.32 eV (28.4%) in 55 shifts of atoms at interfaces or defects (with the right sign in 50 of the 51 of 0.3 eV or more), 0.33 eV (12.1%) in 16 shifts between layers (with the right sign in 16 of the 16 of 0.3 eV or more) and 0.42 eV (42% of a typical shift of 1 eV) in 38 lines counted from another element's or from a metal's Fermi level. Our marks are 25% with nine right signs in ten for each of the first two groups, and 0.5 eV for the third. By those, the first misses. Without GeO₂'s values, whose miss led us to change Ge's PAW file, the first group was 0.29 eV (26.6%) off, and the first misses. 49 more measured values have no calculated one. A measured peak's assignment to a bonding is itself often inferred, and some were measured on another shell, as Ga's and Ge's 3d. Of the shifts in the first two groups, O's 12 were 0.50 eV (32.1%) off. As a test of the frozen core, HSE06's shifts between gas molecules were set against all-electron ΔSCF in PySCF: O 1s was, on average over 15 shifts, 0.02 eV (1%) off. Each value is one atom's, in one small model, and atoms of one bonding differ by a few tenths of an eV in a glass. The core is frozen but for the hole."], "members": [{"member": "interstitial C, 0.8 Å into the amorphous SiO₂ from interface 1: O206, bonded to the added C, with bonds to one C", "note": "With the defect in charge 0, O206 lies 1.4 Å from its own site in the clean stack.", "HSE06": -0.83, "r²SCAN": -0.85, "PBEsol": -0.91}, {"member": "interstitial C, 4.7 Å into the amorphous SiO₂ from interface 1: O238, 2.7 Å from the defect's centre, with bonds to two Si", "HSE06": -0.15, "r²SCAN": -0.15, "PBEsol": -0.15}], "agreement": {"margin": 0.1, "all methods": {"on_each_member's_sign": {"agree": 2, "disagree": 0}, "on_each_pair's_order": {"agree": 1, "disagree": 0}}, "r²SCAN against HSE06": {"on_each_member's_sign": {"agree": 2, "disagree": 0}, "on_each_pair's_order": {"agree": 1, "disagree": 0}, "mean_difference": -0.01, "mean_absolute_difference_as_percent_of_the_mean_size": 2.0, "mean_absolute_difference_in_changes_between_members_as_percent_of_their_mean_size": 2.9}, "PBEsol against HSE06": {"on_each_member's_sign": {"agree": 2, "disagree": 0}, "on_each_pair's_order": {"agree": 1, "disagree": 0}, "mean_difference": -0.04, "mean_absolute_difference_as_percent_of_the_mean_size": 8.2, "mean_absolute_difference_in_changes_between_members_as_percent_of_their_mean_size": 11.8}}}]}